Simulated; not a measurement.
{"formula": "C6H5NO7PbS", "space_group": "P-1", "property": "Seebeck coefficient against doping and temperature", "of": {"carriers": "holes"}, "method": {"name": "Boltzmann equation at a constant relaxation time, on HSE06's bands with spin–orbit coupling, as our own script fitted them to its levels and r²SCAN's", "program": "The DFT code and BoltzTraP2 26.3.1", "known_error": "In our only tests with gaps over 1 eV in r²SCAN, on three oxides and TiCoSb, whose gaps reach 2.2 eV, it fell short of all 14 measured coefficients, typically by a third. Our checks add no k-points between the lines that a note describes, so a value can occasionally be off by several times what they show, above all where many bands cross near an edge, as in a supercell."}, "notes": ["Each mass is that of one parabolic band with as many holes and the same conductivity or Seebeck coefficient.", "The values without an axis are for grains of all orientations side by side. In so low a symmetry the axes are the conductivity's principal ones, which are found anew at each doping and temperature.", "While one sign of carrier conducts, the coefficient depends on how the relaxation time changes with energy, and not on its length. The second set of values has scattering in proportion to the density of states, which in doped crystals missed measurements by more, nearly always falling short, and sometimes had the wrong sign.", "The highest power factor is sought among the dopings of 10¹⁷ to 10²¹ per cm³ that give the coefficient the carriers' own sign, and leave the Fermi level within 0.5 eV of the gap.", "Doping only moves the Fermi level in the static crystal's bands, which is crude at 10²¹ per cm³. Phonon drag and polarons are left out, and whether the crystal can be so doped or so heated isn't calculated.", "The remaining notes are on the crystal's structure and ground state.", "The gap in r²SCAN+rVV10 is typically 20 to 30% too narrow, by our tests."], "values": {"net_doping_per_cm3": [1e+18, 1e+19, 1e+20, 1e+21], "seebeck_coefficient_microvolt_per_K": {"300 K": [626, 428, 234, 69], "600 K": [693, 495, 297, 101], "900 K": [722, 524, 325, 124]}, "seebeck_coefficient_with_scattering_by_density_of_states_microvolt_per_K": {"300 K": [578, 380, 187, 36], "600 K": [655, 456, 260, 79], "900 K": [697, 498, 301, 111]}, "seebeck_coefficient_by_axis_microvolt_per_K": {"best conducting": {"300 K": [625, 428, 234, 69], "600 K": [693, 495, 297, 102], "900 K": [723, 524, 326, 126]}, "second": {"300 K": [636, 438, 244, 77], "600 K": [702, 504, 306, 106], "900 K": [726, 527, 328, 123]}, "third": {"300 K": [618, 420, 226, 58], "600 K": [683, 484, 286, 90], "900 K": [710, 512, 313, 111]}}, "conductivity_over_relaxation_time_1e18_per_ohm_m_s": {"300 K": [0.016, 0.16, 1.6, 12], "600 K": [0.013, 0.12, 1.2, 9.8], "900 K": [0.0098, 0.098, 0.96, 7.9]}, "conductivity_over_relaxation_time_by_axis_1e18_per_ohm_m_s": {"best conducting": {"300 K": [0.039, 0.39, 3.8, 30], "600 K": [0.03, 0.3, 3.0, 24], "900 K": [0.024, 0.24, 2.3, 19]}, "second": {"300 K": [0.005, 0.05, 0.5, 4.4], "600 K": [0.0042, 0.042, 0.42, 3.5], "900 K": [0.0034, 0.034, 0.34, 2.8]}, "third": {"300 K": [0.004, 0.04, 0.39, 2.7], "600 K": [0.0029, 0.029, 0.28, 2.1], "900 K": [0.0022, 0.021, 0.21, 1.6]}}, "fermi_level_below_the_valence_band_top_eV": {"300 K": [-0.13, -0.07, 0.0, 0.11], "600 K": [-0.31, -0.19, -0.07, 0.09], "900 K": [-0.51, -0.33, -0.15, 0.06]}, "conductivity_mass_in_electron_masses": {"300 K": [1.8, 1.8, 1.8, 2.3], "600 K": [2.3, 2.3, 2.3, 2.9], "900 K": [2.9, 2.9, 2.9, 3.6]}, "seebeck_mass_in_electron_masses": {"300 K": [2.8, 2.8, 2.8, 2.4], "600 K": [2.4, 2.3, 2.3, 1.8], "900 K": [2.0, 2.0, 1.9, 1.6]}, "highest_power_factor_over_relaxation_time_1e10_W_per_m_K2_s": {"300 K": 10, "600 K": 15, "900 K": 15}, "doping_at_that_power_factor_per_cm3": {"300 K": 3e+20, "600 K": 4e+20, "900 K": 5e+20}, "seebeck_coefficient_at_that_power_factor_microvolt_per_K": {"300 K": 159, "600 K": 186, "900 K": 192}, "gap_of_these_bands_eV": 2.87}, "structure": {"cell": {"a": 5.376, "b": 7.051, "c": 12.454, "alpha": 88.55, "beta": 85.86, "gamma": 74.4}, "sites": [["N", "2i", 0.0007, 0.2231, 0.4827], ["H", "2i", 0.0678, 0.8077, 0.7066], ["H", "2i", 0.1702, 0.0895, 0.2149], ["H", "2i", 0.3124, 0.0819, 0.6387], ["H", "2i", 0.3788, 0.4776, 0.438], ["H", "2i", 0.4214, 0.3421, 0.2554], ["Pb", "2i", 0.2027, 0.6914, 0.943], ["C", "2i", 0.0292, 0.7038, 0.41], ["C", "2i", 0.0879, 0.5568, 0.2006], ["C", "2i", 0.1194, 0.2784, 0.7662], ["C", "2i", 0.1527, 0.2069, 0.6626], ["C", "2i", 0.2406, 0.5451, 0.3801], ["C", "2i", 0.2662, 0.4713, 0.2779], ["O", "2i", 0.0184, 0.8586, 0.7798], ["O", "2i", 0.1128, 0.4876, 0.103], ["O", "2i", 0.1705, 0.1019, 0.9539], ["O", "2i", 0.1786, 0.7102, 0.5775], ["O", "2i", 0.2004, 0.0996, 0.4522], ["O", "2i", 0.4629, 0.3023, 0.8973], ["O", "2i", 0.5039, 0.9836, 0.8133], ["S", "2i", 0.3318, 0.1588, 0.8631]], "relaxed_in": "r²SCAN+rVV10", "starting_structure": "a measured one from the Crystallography Open Database"}, "ground_state": {"method": "r²SCAN+rVV10", "program": "dft", "energy_above_hull_meV_per_atom": 331, "magnetic_order": "none"}, "notes_on_the_results": {"notes": ["The bands are r²SCAN's, corrected by a fit to HSE06's own levels at 37 k-points. Near the edges the fit misses a point that is left out of it by about 2 meV, on average.", "The bands have a gap of 2.87 eV, against a gap of 2.18 eV in r²SCAN with spin–orbit coupling.", "The sums count the calculated bands' states within 1.2 eV of the band edges, with BoltzTraP2's limit on the Fermi function's argument (fd._FD_XMAX) set to 60. For the second set, our script finds the mean squared velocity at each energy in bins of 0.005 meV, on up to eight randomly shifted k-meshes.", "BoltzTraP2 interpolated the bands from 1,156 k-points that symmetry leaves distinct, and misses further points near the edges by about 1 meV. The crystal's lattice planes lie up to 12.4 Å apart, so each k-point near a band edge was put on a line of 16 across the zone, at right angles to those planes. As a check, the sums were repeated with lines of half as many, and with a Fourier series that is smoother from one line to the next, each time with other random shifts. That changes the given tables of Seebeck coefficients and conductivities by 3% or less, with a coefficient's size taken as at least 86 μV/K and at most 500.", "The remaining notes are on the crystal's structure and ground state.", "Its volume ends 5% smaller than in the measured structure from which it began. The calculation leaves out thermal and zero-point expansion."]}, "run_times": {"this_property": ["r²SCAN single point, 2 runs (42 atoms): 8 s (24 k-points) and 29 s (96 k-points) on 16 vCPUs (AMD EPYC).", "r²SCAN single point with band energies, 3 runs (42 atoms, 24 k-points): from 10 s (bands at 15 k-points) to 27 s (bands at 108 k-points) on 16 vCPUs (AMD EPYC), summing to 55 s.", "r²SCAN+SOC single point with band energies, 6 runs (42 atoms, 24 k-points): from 29 s (bands at 4 k-points) to 95 s (bands at 62 k-points) on 16 vCPUs (Intel Xeon), summing to 6.3 min.", "Gaussian-process model of a hybrid's correction to the bands, 3 runs: 1 s each on 4 vCPUs (Intel Xeon), summing to 3 s.", "HSE06+SOC single point with band energies, 4 runs (42 atoms, 12 k-points, light settings): from 2.7 min to 5.8 min (both of those: bands at 9 k-points) on 32 vCPUs (Intel Xeon), summing to 14 min.", "r²SCAN+SOC single point with band energies, 12 runs (42 atoms, 24 k-points): from 59 s to 5.6 min (both of those: bands at 81 k-points) on 16 vCPUs (Intel Xeon), summing to 24 min.", "BoltzTraP2, band interpolation and Boltzmann transport, 3 runs (42 atoms, 5 bands): from 11 s (580 irreducible k-points) to 41 s (1,156 irreducible k-points) on 4 vCPUs (Intel Xeon), summing to 86 s.", "Together these used 16 vCPU-hours."]}}